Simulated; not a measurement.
{"formula": "LaFeSn", "space_group": "P4/nmm", "property": "electric field gradients and quadrupole couplings", "method": {"name": "r²SCAN", "program": "dft", "known_error": "In our tests on 74 crystals, none a known magnet or with a U, 83 quadrupole couplings lay typically 10% from the measured ones, but small ones can be far off, and in four salts with nearly degenerate d orbitals Fe's Mössbauer splittings were mostly 1.6 to 3 times too large."}, "notes": ["The gradients are for atoms at rest. Vzz is the tensor's principal value of largest size. A coupling is the size of eQVzz/h, for the isotope's tabulated quadrupole moment Q (Stone, IAEA, INDC(NDS)-0833, 2021).", "Spin–orbit coupling is left out, which can move the gradients at and beside Sn. In our tests it moved some heavy elements' by next to nothing, and Bi's in Bi₂Se₃ by over half.", "The gradients are those of the magnetic state, whose order, uneven filling of the orbitals or slight distortion can give a site a gradient or an asymmetry that the structure's symmetry forbids. Where it makes a site's atoms differ, the largest is given. An NQR line leaves out the hyperfine field of that order, which would split it.", "The remaining notes are on the crystal's structure and ground state.", "r²SCAN puts the magnetic metals Cr, Fe and Co too low in energy beside many of their compounds, so one that has been made can seem unstable, most of all where that element is among its competing phases.", "r²SCAN can give a metal moments that are too large, or that the real one lacks, and can choose the wrong order."], "caution": "Some of these results are doubtful; see the notes after them.", "structure": {"origin_choice": 2, "cell": {"a": 4.638, "c": 7.113}, "sites": [["La", "2c", 0.25, 0.25, 0.3025], ["Fe", "2a", 0.75, 0.25, 0], ["Sn", "2c", 0.25, 0.25, 0.7928]], "relaxed_in": "r²SCAN", "starting_structure": "a guess, made by putting other elements into a known structure and scaling its cell"}, "values": {"sites": {"La": {"Vzz_1e21_V_per_m2": -2.77, "asymmetry": 0.84, "Vzz_axis": "at right angles to c", "isotope": "139La", "quadrupole_coupling_size_MHz": 13.8, "highest_NQR_line_MHz": 2.74}, "Fe": {"Vzz_1e21_V_per_m2": -3.37, "asymmetry": 0.63}, "Sn": {"Vzz_1e21_V_per_m2": -2.12, "asymmetry": 0.29}}}, "ground_state": {"method": "r²SCAN", "program": "dft", "energy_above_hull_meV_per_atom": 232, "magnetic_order": "antiferromagnetic"}, "notes_on_the_results": {"notes": ["At Fe and Sn, a coarser mesh of k-points may change the gradient by up to a quarter, or by 0.04 × 10²¹ V/m² where it is small.", "Where the asymmetry is near 1, Vzz's sign and axis say little.", "The remaining notes are on the crystal's structure and ground state.", "In its magnetic order, a distortion strains the crystal by up to 1.6% and shifts atoms by up to 0.06 Å, which is averaged out in the structure that is given."]}, "run_times": {"this_property": ["r²SCAN single point with electric field gradients, 2 runs (12 atoms, spin-polarised): 47 s (294 k-points) and 83 s (600 k-points) on 16 vCPUs (AMD EPYC)."]}}